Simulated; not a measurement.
{"material": "A free film of antipolar orthorhombic (Pbca) Hf0.5Zr0.5O2 with (100) faces, 6 layers of cations thick, at its crystal's own lattice, with 1 × (HF taken up) on each face of the cell", "series": ["A free film of antipolar orthorhombic (Pbca) Hf0.5Zr0.5O2 with (100) faces, 6 layers of cations thick, at its crystal's own lattice, with both faces ended alike. What changes is the ending.", "A free film of Hf0.5Zr0.5O2 with faces that come from the fluorite cube's {100}, 6 layers of cations thick, at its crystal's own lattice, with 1 × (HF taken up) on each face of the cell. What changes is the phase and its face.", "A free film of a compound in the phase antipolar orthorhombic (Pbca) with (100) faces, 6 layers of cations thick, at its crystal's own lattice, with 1 × (HF taken up) on each face of the cell. What changes is the compound.", "A free film of antipolar orthorhombic (Pbca) Hf0.5Zr0.5O2 with (100) faces, 6 layers of cations thick, at its crystal's own lattice, with n × (HF taken up) on each face of the cell. What changes is the number n."], "method": "Plane-wave PAW DFT in VASP 6.6.1, with static nuclei and a 600 eV cutoff, on a neutral periodic film of Zr6Hf6O24F2H2 with 14 Å of vacuum and a dipole correction. It was cut from the crystal's r²SCAN+rVV10 structure (indexed on a cell of 10.023, 5.238 and 5.063 Å at 90.0°, 90.0° and 90.0°), with a face of 5.063 × 5.238 Å at 90.0°. Hf and Zr fill alternate planes, which cross the film. Energies are on a 2×2 k-mesh that is shifted off Γ. Levels are on a 2×2 one with Γ, which can miss a band's edge, and so are HSE06's energies, as differences from r²SCAN+rVV10's. One-shot HSE06 is HSE06's energy and levels on r²SCAN+rVV10's orbitals, without self-consistency. There is no vibrational energy, substrate or electrode. The learned potential PET-MAD, with an electrostatic term of ours, relaxed 423 arrangements of a face on 1 cut of the crystal, with the inside held, and then 48 whole films. It also relaxed 1 start made from the forms that like films take at another thickness or strain, in a smaller cell or in a like compound, or from its own with Hf and Zr exchanged. With steps from PET-MAD, r²SCAN+rVV10 relaxed 3 structures, and this is the lowest that keeps the phase. The others ended +0.01 and +0.01 eV from it. No larger cell was searched, and no other phase unless this film or a like one fell into it. Every atom was free, with no symmetry. The other functionals' values are single points on that structure and on its crystal's. By our own marks, a film keeps its phase if at most a twentieth of its middle layers' bonds break, as few are new, and as vectors they lie within 0.35 Å of the crystal's on average. A bond that moves by over 1.2 Å counts as broken.", "known_errors": ["We have no measured energy for this sort of ending.", "The crystals' ionisation energies in HSE06, one-shot or self-consistent, against 9 from photoemission on oxides and GaN: 7% off on average (our mark is 10%), and 3 are too large in size; the changes between them are 71% off (mark 50%), and 24 of 27 go the right way. This missed our marks.", "A search with twice the effort, from another seed, found a lower form, by over 0.02 J/m², in 3 of 34 films with an ending or moved ions that keep their phase. The largest gain was 0.09 J/m², or 8% of their mean surface energy.", "The records give the forms so found, but a film with no such start may have missed as much.", "With hydrogen on the faces, the levels depend on which of several nearly tied arrangements is lowest. In 33 of our first 94 watered films with several forms, those within 0.1 eV of each other differed by over 0.5 eV in the vacuum's step, and by up to 1.9 eV, or 30% of an ionisation energy.", "In PBEsol, Quantum ESPRESSO's energies for each area differ from VASP's by 1.1% on average, in 82 of our bare films.", "On average over the 306 of our bare Hf0.5Zr0.5O2 films that had both, one-shot HSE06 differs from self-consistent HSE06 by 0.2% in the energy for each area, +0.05 eV (+0.6%) in the ionisation energy and +0.13 eV (+2.4%) in the gap."], "doubts": ["Some of these results are doubtful; see the notes after them."], "thickness_at_the_crystal's_density_nm": 1.5, "r²SCAN+rVV10_phase": "Of the 40 bonds that its middle has as cut, it has broken 0, and it has made 0 new. As vectors they lie 0.02 Å from the crystal's. The coordination there is 6.9. So it keeps its phase.", "energies": {"about": "The film's energy over that of its crystal and the gases, for the area of its two faces, so it's their mean. The cell takes up 2 HF, as free molecules at 0 K.", "surface_energy_J_per_m2": {"r²SCAN+rVV10": 0.725, "r²SCAN": 0.541, "PBEsol": 0.492, "LDA": 0.51, "one-shot HSE06": 0.505, "HSE06": 0.5, "spread_as_percent_of_the_main_value": 32}, "the_compound's_usual_phase": "monoclinic (P2₁/c)", "the_film's_energy_over_that_phase's_crystal_and_the_gases_meV_per_cation": {"r²SCAN+rVV10": 221.7, "r²SCAN": 190.3, "PBEsol": 176.6, "LDA": 167.6, "one-shot HSE06": 194.0, "HSE06": 193.4}, "its_own_crystal's_part_of_that_meV_per_cation": {"r²SCAN+rVV10": 21.6, "r²SCAN": 40.9, "PBEsol": 40.9, "LDA": 26.8, "one-shot HSE06": 54.8, "HSE06": 55.4}, "coverage": "3.77 × (HF taken up) per nm²", "energy_of_the_change_from_the_bare_film_eV": {"for": "each (HF taken up)", "r²SCAN+rVV10": -2.498, "r²SCAN": -2.39, "PBEsol": -2.214, "LDA": -2.551, "one-shot HSE06": -2.224, "HSE06": -2.223, "methods_agree_on_the_sign": "yes"}}, "r²SCAN+rVV10_stress": {"about": "The film's stress beyond its crystal's, as the mean of its two faces. It's positive where a face would shrink, and x is along the cell's first axis.", "surface_stress_N_per_m": {"xx": -2.6, "yy": 0.26, "xy": -0.02}}, "levels_eV": {"the_top's_vacuum_over_the_bottom's": {"r²SCAN+rVV10": -0.02, "r²SCAN": -0.02, "PBEsol": -0.02, "LDA": -0.02, "HSE06": -0.02}, "about_the_edges": "Against the vacuum beside each face. The film's own edges are its last filled and first empty levels, wherever in the film they lie. The crystal's edges are those of the bulk, placed by the mean potential at the middle layers' cations, so they leave out surface states and confinement.", "the_film's_own_edges": {"r²SCAN+rVV10": {"top": {"ionisation_energy": 8.08, "electron_affinity": 3.6}, "bottom": {"ionisation_energy": 8.1, "electron_affinity": 3.62}, "gap": 4.48}, "one-shot HSE06": {"top": {"ionisation_energy": 8.87, "electron_affinity": 3.13}, "bottom": {"ionisation_energy": 8.89, "electron_affinity": 3.14}, "gap": 5.74}, "HSE06": {"top": {"ionisation_energy": 8.9, "electron_affinity": 3.26}, "bottom": {"ionisation_energy": 8.91, "electron_affinity": 3.28}, "gap": 5.63}}, "the_crystal's_edges": {"r²SCAN+rVV10": {"top": {"ionisation_energy": 8.23, "electron_affinity": 3.76}, "bottom": {"ionisation_energy": 8.25, "electron_affinity": 3.77}, "gap": 4.48}, "one-shot HSE06": {"top": {"ionisation_energy": 8.99, "electron_affinity": 3.29}, "bottom": {"ionisation_energy": 9.01, "electron_affinity": 3.3}, "gap": 5.71}, "HSE06": {"top": {"ionisation_energy": 9.04, "electron_affinity": 3.43}, "bottom": {"ionisation_energy": 9.06, "electron_affinity": 3.45}, "gap": 5.62}}, "change_in_the_crystal's_ionisation_energy_from_the_bare_film_as_the_faces'_mean": {"r²SCAN+rVV10": 0.4, "one-shot HSE06": 0.4, "HSE06": 0.46, "methods_agree_on_the_sign": "yes"}}, "r²SCAN+rVV10_structure": {"about": "Coordinations are Hoppe's effective ones, with their weighted bond lengths. An anion's charge is Bader's, with its hydrogens'. A face's anions are those down to 1.2 Å under its outer layer of cations.", "space_group_within_0.05_A": "P2_1", "its_cut_leaves_two_like_faces": true, "the_crystal": {"coordination": 6.9, "bond_A": 2.141, "bader_charge_e": 2.67, "anions": ["8 O on 3 cations at 2.11 Å, -1.33 e", "8 O on 4 cations at 2.18 Å, -1.34 e"]}, "layers_of_cations_from_the_top": {"coordination": [5.9, 6.8, 6.9, 6.9, 6.8, 5.9], "bond_A": [2.093, 2.139, 2.142, 2.142, 2.139, 2.093], "bader_charge_e": [2.65, 2.66, 2.67, 2.67, 2.66, 2.65]}, "spacings_between_them_A": [2.307, 2.7, 2.31, 2.7, 2.307], "their_changes_from_the_crystal's_percent": [-0.2, 0.0, -0.1, 0.0, -0.2], "each_face's_anions_and_any_foreign_ones_inside": {"top": ["1 F on 1 cation at 1.96 Å, -0.73 e", "1 O on 2 cations at 1.97 Å, -1.21 e", "2 O on 4 cations at 2.20 Å, -1.36 e", "1 OH on 2 cations at 2.11 Å, -0.65 e"], "bottom": ["1 F on 1 cation at 1.96 Å, -0.73 e", "1 O on 2 cations at 1.97 Å, -1.21 e", "2 O on 4 cations at 2.20 Å, -1.36 e", "1 OH on 2 cations at 2.11 Å, -0.65 e"]}, "cell_A": [[5.063, 0.0, 0.0], [0.0, 5.238, 0.0], [0.0, 0.0, 29.6]], "fractional_positions": {"F": "0.1867 0.6702 0.7638; 0.3058 0.1718 0.2362", "H": "0.1663 0.0131 0.7638; 0.3299 0.5123 0.2364", "O": "0.0915 0.1352 0.7428; 0.5896 0.3161 0.7409; 0.4963 0.7597 0.6797; 0.0022 0.7289 0.6763; 0.9982 0.2528 0.6625; 0.4938 0.2410 0.6581; 0.8681 0.8811 0.5990; 0.3713 0.6301 0.5977; 0.8716 0.3793 0.5708; 0.3632 0.1258 0.5706; 0.0015 0.7606 0.5080; 0.4991 0.7375 0.5076; 0.9971 0.2375 0.4924; 0.4947 0.2606 0.4919; 0.1331 0.6257 0.4293; 0.6247 0.8792 0.4291; 0.1252 0.1300 0.4022; 0.6283 0.3809 0.4009; 0.0029 0.7411 0.3419; 0.4985 0.7526 0.3375; 0.4943 0.2288 0.3236; 0.0002 0.2597 0.3203; 0.9071 0.8156 0.2591; 0.4057 0.6357 0.2570", "Hf": "0.2627 0.4533 0.7115; 0.2424 0.9575 0.6303; 0.2443 0.4629 0.5388; 0.2520 0.9629 0.4611; 0.2542 0.4575 0.3697; 0.2336 0.9531 0.2884", "Zr": "0.7484 0.0471 0.7048; 0.7468 0.5349 0.6302; 0.7427 0.0341 0.5392; 0.7536 0.5341 0.4608; 0.7498 0.0349 0.3698; 0.7481 0.5470 0.2952"}}, "notes_on_the_results": {"doubts": ["The bare film that its change counts from is only metastable, 0.36 J/m² over one that has left the phase, in r²SCAN+rVV10."]}, "run_times": ["a crystal's r²SCAN+rVV10 relaxation in VASP, with steps from PET-MAD, 2 runs (12 to 24 atoms): 255 to 776 s each on 16 vCPUs (AMD EPYC).", "a search of the faces with the learned potential PET-MAD, 5 runs (36 to 40 atoms): 137 to 352 s each on 16 vCPUs (AMD EPYC).", "a film's r²SCAN+rVV10 relaxation in VASP, with steps from PET-MAD, 7 runs (36 to 40 atoms): 501 to 1,256 s each on 16 vCPUs (AMD EPYC, Intel Xeon).", "relaxations with the learned potential PET-MAD, 8 runs (36 to 40 atoms): 28 to 100 s each on 8 vCPUs (AMD EPYC, Intel Xeon).", "a film's single points in VASP, in r²SCAN+rVV10, r²SCAN, PBEsol and the LDA, with Bader's charges by critic2, 2 runs (36 to 40 atoms): 619 to 723 s each on 16 vCPUs (AMD EPYC).", "a film's one-shot HSE06 single point in VASP, after one in r²SCAN+rVV10, 2 runs (36 to 40 atoms): 341 to 693 s each on 16 vCPUs (AMD EPYC, Intel Xeon).", "a film's HSE06 single point in VASP, after one in r²SCAN+rVV10, 2 runs (36 to 40 atoms): 1,711 to 2,989 s each on 32 vCPUs (Intel Xeon).", "a crystal's single points in VASP, in r²SCAN+rVV10, r²SCAN, PBEsol and the LDA, with Bader's charges by critic2 (24 atoms): 262 s on 8 vCPUs (Intel Xeon).", "a crystal's one-shot HSE06 single point in VASP, after one in r²SCAN+rVV10, 2 runs (24 atoms): 183 to 281 s each on 16 vCPUs (AMD EPYC, Intel Xeon).", "a crystal's HSE06 single point in VASP, after one in r²SCAN+rVV10, 3 runs (12 to 24 atoms): 929 to 4,930 s each on 32 vCPUs (AMD EPYC).", "a crystal's single points in VASP, in r²SCAN+rVV10, r²SCAN, PBEsol and the LDA, with Bader's charges by critic2, 2 runs (12 to 24 atoms): 322 to 505 s each on 16 vCPUs (AMD EPYC).", "a crystal's one-shot HSE06 single point in VASP, after one in r²SCAN+rVV10 (12 atoms): 210 s on 8 vCPUs (AMD EPYC).", "a molecule's r²SCAN+rVV10 relaxation in VASP, and its single points in the other functionals (2 atoms): 496 s on 16 vCPUs (AMD EPYC)."]}